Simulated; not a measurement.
{"fragment": "CCCHC(C)O", "formula": "C5HO", "face": "η₂-CuAl(001)", "about": "Part of a network of reactions for the thermal atomic layer deposition of CuAl on itself. The slab was cut from the crystal at rev-vdW-DF2's lattice (a = 12.064, b = 4.085, c = 6.914 Å), and is 11.3 Å thick, with its lowest 70% of atoms held and Al and Cu outermost. That cell is monoclinic, with β = 124.9°. In rev-vdW-DF2 it had the lowest surface energy of 43 endings of 6 low-index faces that aren't polar, each in its smallest cell, at chemical potentials midway between those of the film's equilibria with its two neighbouring solids. In rev-vdW-DF2's tests of this slab with Cl, CO and an adatom, a finer k-mesh than the energies' moved an energy of adsorption by up to 0.02 eV (1.6%), a wider cell (where the site was the same) by 0.01 eV (1.1%), and more held layers by 0.05 eV (3.6%), where the percentages are of those energies' mean size. The film is taken to be this form of the crystal, though it may grow in another, or be amorphous.", "method": "Plane-wave PAW DFT. rev-vdW-DF2 made the structures and vibrations, from starts that learned potentials proposed, and r²SCAN+rVV10, optB88-vdW and RPBE are single points on those structures. optB88-vdW is close kin to rev-vdW-DF2, so their agreement shows little, and RPBE has no dispersion, so it binds large fragments too weakly. A star marks what is adsorbed. Each fragment is alone in its cell on a clean face, where a film that grows is crowded and rough. Energies are electronic, with no zero-point energy unless they say so. The slab is Al60Cu55, with its lowest 80 atoms held, in a cell of 1.23 nm² by 27.5 Å, with a dipole correction. Its k-mesh is 2×2 shifted for structures and 3×3 shifted for energies, which are extrapolated from a Gaussian smearing of 0.2 eV. Each energy had a search for lower electronic states. rev-vdW-DF2's also tested for a magnet, and the other methods have spin only where it found one. Free molecules and solids were relaxed in rev-vdW-DF2 too, in cells and meshes of their own, and each method has one cutoff for them and the slab. Atoms count as bonded within 1.22 times the sum of their covalent radii plus 0.1 Å, and hollows of different stacking aren't told apart. Wavenumbers are with the slab held still, so by the reduced mass the stretch of a bond to one of its atoms is too low, by up to about half where that atom is much the lighter.", "search": "The learned potential PET-MAD relaxed 112 starts, which were made by docking it at random sites. It then tried 96 changes to the lowest. Another learned potential relaxed 144 more starts. DFT relaxed 5 of the proposed structures.", "known_errors": ["Against 9 binding energies of H, O and small molecules on Ru, Rh and Ir, derived from measurements, the mean absolute error was 0.33 eV (29% of the mean size) in rev-vdW-DF2, 0.49 (43%) in r²SCAN+rVV10, 0.33 (29%) in optB88-vdW and 0.29 (25%) in RPBE. In rev-vdW-DF2, all of them were too strong. RPBE's error is mostly that of NH₃ and two alkanes, which it binds too weakly or not at all. In rev-vdW-DF2, 7 differences between them of over 0.2 eV (0.61 on average) were 25% off, and 100% had the right sign. So rev-vdW-DF2 missed our pass mark (0.2 eV and 25%, with differences under 50% off and 85% right in sign). Trends between faces are barely tested. No measured case had a halogen, a precursor or a large ligand, or was on Mo or a compound.", "A random 75 early fragments were searched again, about three times as hard and from another seed. In rev-vdW-DF2 that found a state over 0.1 eV lower (3% of a mean formation energy) in 6 of them, by at most 0.8 eV. The larger ones among them had had about 50 to 65 starts on PET-MAD, where later ones have 112."], "first_starts_that_became_something_else_on_PET-MAD": {"cyclo[C(C)CC(O)CH]*": 2, "cyclo[C(O)CCH(CC)]*": 1, "CCCHCCO*": 1}, "formation_energy_eV": {"reaction": "5 CH4(g) + H2O(g) → CCCHC(C)O* + 10.5 H2(g)", "rev-vdW-DF2": 7.23, "r²SCAN+rVV10": 8.25, "optB88-vdW": 6.88, "RPBE": 8.95, "range": "2.07 eV, 26% of their mean size (1.37 eV without RPBE)", "signs": "agree"}, "in_rev-vdW-DF2": {"bonded": "C to 2 Al; C to 1 Al (×3); C to 1 Al and 2 Cu; O to 1 Al", "bonds_to_the_slab_Å": {"C1–Al(s)": [2.03, 2.21], "C2–Al(s)": [2.47], "C3–Al(s)": [2.23], "C5–Al(s)": [2.51], "C6–Cu(s)": [1.93, 2.16], "C6–Al(s)": [1.95], "O7–Al(s)": [1.83]}, "own_bonds_Å": {"C1–C2": 1.26, "C2–C3": 1.42, "C3–H4": 1.09, "C3–C5": 1.48, "C5–C6": 1.41, "C5–O7": 1.33}, "bader_charge_e": -3.29, "bader_charges_e": {"C1": -0.75, "C2": -0.44, "C3": -0.34, "H4": 0.08, "C5": 0.57, "C6": -1.08, "O7": -1.32}, "work_function_eV": {"clean": 4.09, "with_it": 4.44}, "d_band_centre_of_the_bonded_atoms_when_clean_eV": -3.59, "largest_move_of_a_slab_atom_Å": 0.79, "poses_and_their_eV_above_it_on_the_structures_mesh": [["C to 2 Al; C to 1 Al (×3); C to 1 Al and 2 Cu; O to 1 Al", 0.0], ["C to 2 Al; C to 1 Al (×2); C to 2 Al and 2 Cu; O to 1 Al", 0.19], ["C to 1 Al and 1 Cu; C to 1 Al (×3); C to 2 Al and 2 Cu; O to 1 Al", 0.25], ["C to 2 Al; C to 1 Al; C to 2 Al and 2 Cu; O to 1 Al", 0.34]], "structure_Å": "C1 0.00 0.00 1.74; C2 1.07 -0.55 2.10; C3 2.30 -1.25 2.13; H4 3.02 -1.04 2.93; C5 2.24 -2.63 1.62; C6 1.15 -3.02 0.82; O7 3.32 -3.39 1.78; Al(s) -0.39 1.25 0.20; Al(s) -0.39 -1.84 0.58; Al(s) 3.09 -0.65 0.13; Al(s) 3.36 -4.44 0.28; Cu(s) 1.91 -2.68 -1.18; Cu(s) 0.85 -4.72 -0.04"}, "notes_on_the_results": {"doubts": ["It moves an atom of the slab by 0.79 Å, so it doesn't simply lie on the face as that was cut."]}, "run_times": ["a search for a fragment's poses with the learned potential PET-MAD (122 atoms): 1,358 s on 16 vCPUs (Intel Xeon).", "relaxations with a learned potential, and not DFT (122 atoms): 20 s on one shared H100.", "rev-vdW-DF2 relaxation of a slab, 6 runs (115 to 122 atoms): 96 to 408 s each on 16 vCPUs (AMD EPYC, Intel Xeon).", "rev-vdW-DF2 single point on a slab, with a search for lower electronic states, 3 runs (115 to 122 atoms): 61 to 696 s each on 16 vCPUs (AMD EPYC, Intel Xeon).", "r²SCAN+rVV10 single point on a slab, with a search for lower electronic states, 2 runs (115 to 122 atoms): 171 to 250 s each on 16 vCPUs (AMD EPYC).", "optB88-vdW single point on a slab, with a search for lower electronic states, 2 runs (115 to 122 atoms): 68 to 266 s each on 16 vCPUs (AMD EPYC, Intel Xeon).", "RPBE single point on a slab, with a search for lower electronic states, 2 runs (115 to 122 atoms): 43 to 253 s each on 16 vCPUs (AMD EPYC, Intel Xeon).", "rev-vdW-DF2 force constants of an adsorbate by finite differences in the DFT code, 2 runs (122 atoms): 711 to 756 s each on 16 vCPUs (Intel Xeon)."]}